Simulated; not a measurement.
{"formula": "LaCuZn", "space_group": "P-62m", "property": "plasma frequency and Fermi velocity", "method": {"name": "r²SCAN", "program": "The DFT code and BoltzTraP2 26.3.1", "known_error": "In our tests on 28 metals, its plasma frequencies missed the measured ones by 13% in the median and were mostly too high, most of all in the magnets Fe and FeSn, at 1.7 and 2.6 times the measured."}, "notes": ["BoltzTraP2 interpolated the bands from 252 irreducible k-points. The sums over the Fermi surface are at 300 K, without spin–orbit coupling. The plasma frequency is Drude's, unscreened. All electrons are taken to have one mean free path λ, which isn't calculated. Correlations that make electrons heavier are left out."], "values": {"plasma_frequency_eV": 3.8, "rms_fermi_velocity_1e5_m_per_s": 3.74, "resistivity_times_mean_free_path_1e-16_ohm_m2": 13.7, "lowest_plasma_frequency_eV": 3.24, "highest_plasma_frequency_eV": 4.71, "resistivity_times_mean_free_path_along_best_axis_1e-16_ohm_m2": 9.37, "resistivity_times_mean_free_path_along_worst_axis_1e-16_ohm_m2": 17.8}, "structure": {"cell": {"a": 7.28, "c": 4.102}, "sites": [["La", "3f", 0.4189, 0, 0], ["Cu", "1a", 0, 0, 0], ["Cu", "2d", "1/3", "2/3", 0.5], ["Zn", "3g", 0.7761, 0, 0.5]], "relaxed_in": "r²SCAN", "starting_structure": "a calculated one from the Alexandria database"}, "ground_state": {"method": "r²SCAN", "program": "dft", "energy_above_hull_meV_per_atom": 38, "magnetic_order": "none"}, "notes_on_the_results": {"notes": ["The plasma frequency is 3.24 eV in the ab plane and 4.71 along c, with a root mean square of 3.80. On their own k-mesh, these sums have 0.83 states per eV and atom at the Fermi level.", "The resistivity times λ is 17.8 × 10⁻¹⁶ Ω m² in the ab plane and 9.37 along c, with a harmonic mean of 13.7.", "The remaining notes are on the crystal's structure and ground state.", "Another structure of this formula, one from Alexandria in space group Pnma, lies 31 meV per atom below the crystal."]}, "run_times": {"this_property": ["r²SCAN single point with band energies (9 atoms, 360 k-points, bands at 48 k-points): 41 s on 4 vCPUs (Intel Xeon).", "r²SCAN single point with band energies, 4 runs (9 atoms, 360 k-points): from 17 s (bands at 108 k-points) to 42 s (bands at 252 k-points) on 16 vCPUs (Intel Xeon), summing to 1.9 min.", "BoltzTraP2, band interpolation and Boltzmann transport, 3 runs (9 atoms, 6 bands): from 3 s (252 irreducible k-points) to 4 s (108 irreducible k-points) on 4 vCPUs (AMD EPYC), summing to 11 s.", "Together these used 33 vCPU-minutes."]}}